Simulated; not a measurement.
{"formula": "MnSn2SbO8", "space_group": "Cmmm", "property": "relaxed structure and formation energy", "method": {"name": "r²SCAN+U (U = 1.7 eV on Mn)", "program": "dft", "known_error": "On oxides and halides with a U in our tests, it missed measured formation enthalpies by 0.03 eV per atom and volumes by 1% on average. Its competing phases and elements may have used one too. Put on one zero, their energies agreed within 0.13 meV per atom in nine of ten, but about one magnetic run in fifty ended in another state."}, "notes": ["A learned potential took the relaxation's first steps, and DFT finished it. No distortion of lower symmetry was looked for, except any that an order of spins or orbitals brings, so the crystal may be unstable against one.", "The values with spin–orbit coupling rest on a further run, with no atom moved and the spins started along c. All the others leave it out.", "The hull is built from a list of measured and predicted phases of these elements, in the same method. Most of those were relaxed by a learned potential and then loosely by DFT, which in a few left the potential's cell as it was.", "The energies of the metals with a U, and of O₂, F₂ and Cl₂, each have a shift that is fitted to measured formation enthalpies.", "A label such as O1 counts that element's sites, in the structure's order.", "Our list of phases has no other structure of this formula, so none was compared.", "Its gap is called direct or indirect in the zone of the magnetic cell, which is twice as large as the crystal's primitive cell and folds its bands.", "In our tests on oxides, the gap in r²SCAN with a U missed measured ones by 0.5 eV on average, and was about as often too wide as too narrow.", "r²SCAN+U can choose the wrong magnetic order, or give one to a crystal that really has none."], "caution": "Some of these results are doubtful; see the notes after them.", "values": {"formation_energy_eV_per_atom": -1.881, "energy_above_hull_meV_per_atom": 18, "band_gap_eV": 1.05, "gap_is_direct": false, "least_direct_gap_eV": 1.16, "density_g_per_cm3": 6.52, "volume_Å3_per_atom": 11.5, "magnetic_order": "antiferromagnetic", "kind_of_order_is_decided_in_this_method": true, "net_moment_μB_per_formula_unit": 0.0, "formation_energy_with_spin_orbit_eV_per_atom": -1.873, "band_gap_with_spin_orbit_eV": 1.05, "dimensions_of_bonding": 3, "is_polar": false, "nearest_neighbours_Å": {"Mn–O": 1.93, "Sb–O": 1.97, "Sn–O": 2.05}, "neighbours": {"Mn": "6 O (2 at 1.93 and 4 at 2.09 Å) [MnO₆ octahedron, angles 75 to 105°]", "Sn": "6 O (2 at 2.05, 2 at 2.06 and 2 at 2.07 Å) [SnO₆ octahedron, angles 77 to 101°]", "Sb": "6 O (2 at 1.97 and 4 at 1.99 Å) [SbO₆ octahedron, angles 79 to 101°]", "O1": "1 Mn at 1.93 Å and 2 Sn at 2.06 Å", "O2": "1 Sb at 1.97 Å and 2 Sn at 2.07 Å", "O3": "1 Sb at 1.99 Å, 1 Sn at 2.05 Å and 1 Mn at 2.09 Å"}, "shortest_distances_of_other_pairs_Å": {"Sn–Sn": 3.15, "Mn–Sb": 3.19, "Mn–Sn": 3.62, "Sn–Sb": 3.64}, "lowest_mixture_of_other_formulas": [{"formula": "SnO2", "space_group": "P4_2/mnm", "share_of_atoms": 0.5, "formation_energy_eV_per_atom": -1.968, "structure_is_from": "the Materials Project"}, {"formula": "MnSbO4", "space_group": "Cmmm", "share_of_atoms": 0.5, "formation_energy_eV_per_atom": -1.83, "structure_is_by_analogy": true}], "energy_above_that_mixture_meV_per_atom": 18}, "structure": {"cell": {"a": 6.518, "b": 6.628, "c": 6.387}, "sites": [["Mn", "2a", 0, 0, 0], ["Sn", "4l", 0, 0.5, 0.2464], ["Sb", "2d", 0, 0, 0.5], ["O", "4g", 0.2959, 0, 0], ["O", "4h", 0.3023, 0, 0.5], ["O", "8n", 0, 0.1915, 0.2607]], "relaxed_in": "r²SCAN+U (U = 1.7 eV on Mn)", "before_relaxation": {"source": "a calculated one from the Alexandria database", "space_group": "Cmmm", "cell": {"a": 6.669, "b": 6.706, "c": 6.334}, "sites": [["Mn", "2a", 0, 0, 0], ["Sn", "4l", 0, 0.5, 0.2433], ["Sb", "2d", 0, 0, 0.5], ["O", "4g", 0.2958, 0, 0], ["O", "4h", 0.3036, 0, 0.5], ["O", "8n", 0, 0.1867, 0.2503]]}}, "notes_on_the_results": {"notes": ["Through its 6 O, Mn shares edges with 2 Sb, and corners with 8 Sn. Through its 6 O, Sn shares edges with 2 Sn, and corners with 4 Mn and 4 Sb. Through its 6 O, Sb shares edges with 2 Mn, and corners with 8 Sn.", "The formation energy is relative to Mn's fitted energy, grey Sn, rhombohedral Sb and O₂'s fitted energy.", "Occupations of the d shells' natural orbitals, out of 1 for each spin, with U = 1.7 eV on Mn: Mn, majority 1.00, 0.99 × 3, 0.42 and minority 0.23, 0.16, 0.08, 0.07, 0.02.", "The electrons with a U may settle in several states, and this is the lowest that a search found in this cell."]}, "run_times": {"relaxation_and_ground_state": ["The learned potential PET-OMat, first guess at the structure, which DFT may not use (12 atoms): 7 s on 4 vCPUs (Intel Xeon).", "r²SCAN+U single point, 9 runs (spin-polarised): from 9 s (24 atoms, 16 k-points, light settings) to 23 s (12 atoms, 256 k-points) on 4 vCPUs (AMD EPYC), summing to 2.4 min.", "r²SCAN+U single point, 6 runs (24 atoms, spin-polarised): from 9 s (75 k-points, light settings) to 18 s (128 k-points) on 16 vCPUs (AMD EPYC), summing to 72 s.", "r²SCAN+U search for the lowest filling of the orbitals, 2 runs (spin-polarised, light settings): 10 s (12 atoms, 3×3×3 k-mesh) and 11 s (24 atoms, 12 k-points) on 4 vCPUs (AMD EPYC).", "r²SCAN+U relaxation (12 atoms, 144 k-points, spin-polarised, 6 steps): 18 s on 16 vCPUs (AMD EPYC).", "r²SCAN+U single point with band energies, 4 runs (24 atoms, spin-polarised): from 12 s (30 k-points, bands at 12 k-points) to 35 s (128 k-points, bands at 95 k-points) on 16 vCPUs (AMD EPYC), summing to 92 s.", "r²SCAN+U+SOC single point with band energies (24 atoms, 30 k-points, bands at 12 k-points): 2.0 min on 16 vCPUs (AMD EPYC).", "Together these used 93 vCPU-minutes."]}}